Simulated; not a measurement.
{"formula": "Ca2RuPtSn4", "space_group": "Amm2", "property": "relaxed structure and formation energy", "method": {"name": "r²SCAN", "program": "dft", "known_error": "On alloys and other crystals with few anions or none in our tests, it missed measured formation enthalpies by 0.05 eV per atom and volumes by 1.5% on average. Its competing phases and elements may have used any of our builds. Put on one zero, their energies agreed within 0.13 meV per atom in nine of ten, but about one magnetic run in fifty ended in another state."}, "notes": ["A learned potential took the relaxation's first steps, and DFT finished it. No distortion of lower symmetry was looked for, except any that an order of spins or orbitals brings, so the crystal may be unstable against one.", "The values with spin–orbit coupling rest on a further run, with no atom moved. All the others leave it out.", "The hull is built from a list of measured and predicted phases of these elements, in the same method. Most of those were relaxed by a learned potential and then loosely by DFT, which in a few left the potential's cell as it was.", "In our tests the cohesive energies of 22 transition metals missed by 0.4 eV per atom on average, and a compound carries its elements' errors in proportion.", "The states at the Fermi level are averaged over about 0.1 eV.", "A label such as Ca1 counts that element's sites, in the structure's order.", "The formation energy is relative to fcc Ca, hcp Ru, fcc Pt and grey Sn.", "Our list of phases has no other structure of this formula, so none was compared.", "r²SCAN puts grey tin, the reference for Sn, about 0.1 eV per atom too far below white tin, the metal (against the real difference in Mehl et al., arXiv:2010.07168). So a metal's formation energy can be about 0.1 eV too high for each Sn atom, as our fit to measured intermetallics also finds, with a wide scatter. That changes its energy above the hull only where elemental Sn is a competing phase."], "structure": {"cell": {"a": 7.571, "b": 4.352, "c": 10.93}, "sites": [["Ca", "2a", 0, 0, 0], ["Ca", "2b", 0.5, 0, 0.1344], ["Ru", "2a", 0, 0, 0.2767], ["Pt", "2b", 0.5, 0, 0.8552], ["Sn", "4c", 0.1994, 0, 0.7104], ["Sn", "4c", 0.2934, 0, 0.422]], "relaxed_in": "r²SCAN", "before_relaxation": {"source": "a calculated one from the Open Quantum Materials Database", "space_group": "Amm2", "cell": {"a": 7.675, "b": 4.356, "c": 10.955}, "sites": [["Ca", "2a", 0, 0, 0], ["Ca", "2b", 0.5, 0, 0.1349], ["Ru", "2a", 0, 0, 0.278], ["Pt", "2b", 0.5, 0, 0.8561], ["Sn", "4c", 0.2001, 0, 0.71], ["Sn", "4c", 0.2927, 0, 0.4233]]}}, "values": {"formation_energy_eV_per_atom": -0.617, "energy_above_hull_meV_per_atom": 9, "cohesive_energy_eV_per_atom": 4.26, "band_gap_eV": 0.0, "states_at_fermi_level_per_eV_per_atom": 0.36, "unenhanced_sommerfeld_coefficient_mJ_per_K2_per_mol_of_atoms": 0.85, "density_g_per_cm3": 7.85, "volume_Å3_per_atom": 22.51, "magnetic_order": "none", "formation_energy_with_spin_orbit_eV_per_atom": -0.609, "band_gap_with_spin_orbit_eV": 0.0, "states_at_fermi_level_with_spin_orbit_per_eV_per_atom": 0.37, "dimensions_of_bonding": 3, "is_polar": true, "nearest_neighbours_Å": {"Ru–Sn": 2.73, "Pt–Sn": 2.77, "Ca–Ru": 3.02, "Ca–Pt": 3.05}, "neighbours": {"Ca1": "3 Ru (1 at 3.02 and 2 at 3.27 Å) and 10 Sn (4 at 3.22 and 6 at 3.51 Å)", "Ca2": "3 Pt (1 at 3.05 and 2 at 3.25 Å) and 10 Sn (4 at 3.26, 2 at 3.51 and 4 at 3.55 Å)", "Ru": "6 Sn (2 at 2.73 and 4 at 2.75 Å) and 3 Ca (1 at 3.02 and 2 at 3.27 Å)", "Pt": "6 Sn (2 at 2.77 and 4 at 2.78 Å) and 3 Ca (1 at 3.05 and 2 at 3.25 Å)", "Sn1": "2 Ru at 2.75 Å, 1 Pt at 2.77 Å, 4 Sn (1 at 3.02, 1 at 3.23 and 2 at 3.25 Å) and 5 Ca (2 at 3.26 and 3 at 3.51 Å)", "Sn2": "1 Ru at 2.73 Å, 2 Pt at 2.78 Å, 4 Sn (1 at 3.13, 1 at 3.23 and 2 at 3.25 Å) and 5 Ca (2 at 3.22, 1 at 3.51 and 2 at 3.55 Å)"}, "lowest_mixture_of_other_formulas": [{"formula": "CaRuSn3", "space_group": "Pm-3n", "share_of_atoms": 0.625, "formation_energy_eV_per_atom": -0.401, "structure_is_by_analogy": true}, {"formula": "CaPtSn", "space_group": "Pnma", "share_of_atoms": 0.375, "formation_energy_eV_per_atom": -1.0, "structure_is_from": "the Materials Project"}], "energy_above_that_mixture_meV_per_atom": 9}, "notes_on_the_results": {"notes": ["No lower state came from starting with parallel or opposed spins."]}, "run_times": {"relaxation_and_ground_state": ["The learned potential PET-MAD, first guess at the structure, which DFT may not use (8 atoms): 11 s on 4 vCPUs (Intel Xeon).", "r²SCAN single point, 5 runs (8 atoms): from 10 s (192 k-points, light settings) to 27 s (540 k-points) on 4 vCPUs (AMD EPYC), summing to 1.8 min.", "r²SCAN single point, 4 runs (16 atoms, 96 k-points, spin-polarised, light settings): 18 to 24 s each on 16 vCPUs (AMD EPYC), summing to 83 s.", "r²SCAN relaxation (8 atoms, 240 k-points, 6 steps): 10 s on 16 vCPUs (AMD EPYC).", "r²SCAN single point with band energies (8 atoms, 240 k-points, bands at 244 k-points): 19 s on 16 vCPUs (AMD EPYC).", "r²SCAN single point with density of states (8 atoms, 108 k-points, 864-point k-mesh for the density of states): 31 s on 4 vCPUs (AMD EPYC).", "r²SCAN+SOC single point with density of states (8 atoms, 108 k-points, 864-point k-mesh for the density of states): 37 s on 16 vCPUs (AMD EPYC).", "Together these used 50 vCPU-minutes."]}}